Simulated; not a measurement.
{"reaction": "VI3 → VI2 + I", "what": "Loss of I from vanadium triiodide as a radical, in the gas", "about": "Each species is calculated as one uncharged molecule in vacuum, in its lowest form found, whatever its form in a real solid, liquid or vapour. Molecules are chosen to fill series, and some have never been made.", "series": ["Loss of I from MI3 as a radical, in the gas", "Loss of X from VX3 as a radical, in the gas", "Loss of I from VIₙ as a radical, in the gas"], "method": {"program": "The DFT code, in Gaussian basis sets, with all electrons and scalar relativity (X2C).", "structures": "Shapes, conformers and spins were searched with the learned potential OrbMol-v2. The lowest few of each spin were then relaxed in PBE0-D3(BJ), which also gave the harmonic vibrations. That used x2c-TZVPPall on C and H, and the energies' basis on other atoms.", "energies": "Single points on those structures, each with a search for lower electronic states, in x2c-TZVPPall (quadruple zeta from K on) with added diffuse functions, and with no counterpoise correction. Open shells are unrestricted, and so is a singlet where that lowers it. Each species has the spin that is lowest in ωB97M-V, which is the main method. ωB97M(2) is a double hybrid. Its second-order term can fail badly for a partly filled d shell, above all in the first row.", "CCSD(T)": "On restricted Hartree–Fock orbitals, in x2c-TZVPPall, plus MP2's change on going to x2c-QZVPPall with added diffuse functions. Hf to Hg instead have cc-pwCVTZ-PP and cc-pwCVQZ-PP, with core potentials. The valence is correlated, with any shells just under it, and the rest is frozen. It isn't extrapolated to a complete basis. Where CCSD(T)'s reference wasn't Hartree–Fock's lowest determinant, both runs of MP2 kept that reference, by maximum overlap. ", "thermal_terms": "An ideal gas at 1 bar, of rigid rotors with PBE0-D3(BJ)'s unscaled harmonic vibrations. The entropy of modes under about 100 cm⁻¹ is damped by Grimme's formula. Only one conformer counts, so entropies and free energies of floppy molecules are rough. All the methods share these terms, and the spin–orbit shift.", "charges_and_bond_orders": "Intrinsic charges and spin populations come from the DFT code's own form of intrinsic atomic orbitals, and bond orders are Wiberg–Mayer indices in similar orbitals.", "spin_orbit_coupling": "Its shift is that of self-consistent two-component PBE0, in a triple-zeta basis with spin–orbit core potentials on heavy atoms. A light degenerate radical has its first-order lowering instead, and a free F, Cl or Br atom has its hydride's shift plus that lowering (an atom's from the DFT code's built-in PBE atom)."}, "check_against_measurements": "On 30 measured transition metals' bond enthalpies (nearly all to F, Cl or methyl, and none of them to Zr or Hf), ωB97M-V is off by a mean of 18 kJ/mol (4.8%), and passes the marks that were set beforehand. Its changes between like molecules are 23% off, and 47 of the 49 clear ones have the right sign. The other methods' mean errors are PBE0-D3(BJ) 3.7%, r²SCAN-D4 6.2%, ωB97M(2) 5.3%, CCSD(T) 3.8% on 25. CCSD(T)'s leaves out 1 case with a free Cu atom or opposed spins, withheld by a rule made after this check showed that such values can be far off.", "check_of_the_search": "Of 139 random reactions that were searched again, with 2.5 times the effort and other random starts, 0 of 263 species and 2 of 32 saddles came out over 4 kJ/mol lower. The largest fall in a barrier was 41 kJ/mol (13%). The reaction enthalpies moved by a mean of 0.1 kJ/mol (0.04%). That leaves out 1 whose repeat hadn't ended.", "doubts": ["Some of these results are doubtful; see the notes after them."], "products_less_reactants": {"enthalpy_at_298_K_kJ_per_mol": {"ωB97M-V": 170.5, "PBE0-D3(BJ)": 200.4, "r²SCAN-D4": 224.4, "ωB97M(2)": 209.8, "CCSD(T)": 207.1}, "agreement": "The 5 values agree on its sign. They span 54 kJ/mol, or 32% of ωB97M-V's.", "its_parts_kJ_per_mol": {"ωB97M-V electronic energy": 201.0, "spin–orbit shift": -29.5, "PBE0-D3(BJ) zero-point energy": -2.5, "heating to 298 K": 1.4}, "PBE0-D3(BJ)_entropy_at_298_K_J_per_mol_K": 117, "ωB97M-V_Gibbs_energy_at_1_bar_kJ_per_mol": {"298 K": 136, "500 K": 111, "700 K": 87}, "D3(BJ)_dispersion's_part_of_PBE0's_value_kJ_per_mol": 10.9}, "the_broken_bond_in_PBE0-D3(BJ)": {"ligand": "I", "distances_Å": {"V–I": 2.513}, "bond_order": 1.0, "relaxed_force_constant_N_per_m": 165, "ligand's_intrinsic_charge_e": -0.33, "ligand's_Bader_charge_e": -0.46, "electronic_energy_to_part_the_unrelaxed_fragments_kJ_per_mol": 249, "their_relaxation_afterwards_kJ_per_mol": {"the rest": -19, "the ligand": 0}}, "ceilings_on_the_rate": {"method": "A rough ceiling, as no path was searched: the equilibrium constant, times the rate at which the two products would rejoin if every collision of hard spheres 5 Å across did so, and at most kT/h. A barrier to rejoining, a change of spin or the need to line up makes the real rate lower, perhaps by powers of ten. It's the forward rate alone, in the high-pressure limit, so a small molecule at a reactor's pressure can be far slower, and a surface far faster. The rates aren't checked against measurements, and an error of 10 kJ/mol changes one 8-fold at 300 °C. The methods share their entropies, whose error can be tenfold too, and isn't in the spread.", "200 °C": {"log10_of_the_rate_per_s": {"ωB97M-V": -3.0, "PBE0-D3(BJ)": -6.3, "r²SCAN-D4": -9.0, "ωB97M(2)": -7.4, "CCSD(T)": -7.1}, "spread_across_methods_in_powers_of_ten": 6.0, "in_ωB97M-V": {"set_by": "the products' parting", "ΔH_kJ_per_mol": 171, "log10_of_the_prefactor_of_exp(−ΔH/RT)_per_s": 15.8}}, "300 °C": {"log10_of_the_rate_per_s": {"ωB97M-V": 0.2, "PBE0-D3(BJ)": -2.5, "r²SCAN-D4": -4.7, "ωB97M(2)": -3.3, "CCSD(T)": -3.1}, "spread_across_methods_in_powers_of_ten": 4.9, "in_ωB97M-V": {"set_by": "the products' parting", "ΔH_kJ_per_mol": 171, "log10_of_the_prefactor_of_exp(−ΔH/RT)_per_s": 15.8}}, "400 °C": {"log10_of_the_rate_per_s": {"ωB97M-V": 2.5, "PBE0-D3(BJ)": 0.2, "r²SCAN-D4": -1.6, "ωB97M(2)": -0.5, "CCSD(T)": -0.3}, "spread_across_methods_in_powers_of_ten": 4.2, "in_ωB97M-V": {"set_by": "the products' parting", "ΔH_kJ_per_mol": 171, "log10_of_the_prefactor_of_exp(−ΔH/RT)_per_s": 15.8}}}, "species": [{"species": "VI3", "name": "vanadium triiodide", "formula": "I3V", "spin": "triplet", "⟨S²⟩_in_ωB97M-V": 2.05, "spins_tried": ["singlet", "triplet"], "electronic_energies_of_other_low_spins_over_this_one_kJ_per_mol": {"broken-symmetry singlet (a mixture of spins, with ⟨S²⟩ = 0.96 in ωB97M-V)": {"ωB97M-V": 43.7, "PBE0-D3(BJ)": 42.0, "r²SCAN-D4": 39.2, "ωB97M(2)": 35.8}}, "starts_relaxed": {"by the learned potential": 22, "by DFT, until clearly higher": 10}, "in_PBE0-D3(BJ)": {"bonds_to_the_centre": [{"ligand": "I", "count": 2, "distances_Å": {"V–I": 2.513}, "bond_order": 1.0, "relaxed_force_constant_N_per_m": 165, "ligand's_intrinsic_charge_e": -0.33}, {"ligand": "I", "count": 1, "distances_Å": {"V–I": 2.501}, "bond_order": 1.06, "relaxed_force_constant_N_per_m": 174, "ligand's_intrinsic_charge_e": -0.31}], "angles_degrees": {"I–V–I": [115, 123]}, "centre's_charge_e": {"intrinsic": 0.96, "Bader": 1.39}, "centre's_intrinsic_spin_population": 2.3, "dipole_moment_D": 0.62, "highest_filled_level_eV": -7.27, "orbital_gap_eV": 3.26, "zero_point_energy_kJ_per_mol": 5.8, "entropy_at_298_K_J_per_mol_K": 391, "strongest_harmonic_infrared_bands_[cm⁻¹,km/mol]": [[310, 134], [344, 77]], "atoms_Å": "V 0.000 0.000 0.000; I -0.595 -0.243 -2.429; I 1.775 1.567 0.806; I -1.331 -1.456 1.557"}}, {"species": "VI2", "name": "vanadium diiodide", "formula": "I2V", "spin": "quartet", "⟨S²⟩_in_ωB97M-V": 3.764, "spins_tried": ["doublet", "quartet"], "electronic_energies_of_other_low_spins_over_this_one_kJ_per_mol": {"broken-symmetry doublet (a mixture of spins, with ⟨S²⟩ = 1.66 in ωB97M-V)": {"ωB97M-V": 80.6, "PBE0-D3(BJ)": 81.7, "r²SCAN-D4": 83.1, "ωB97M(2)": 81.4}}, "starts_relaxed": {"by the learned potential": 14, "by DFT, until clearly higher": 6}, "in_PBE0-D3(BJ)": {"bonds_to_the_centre": [{"ligand": "I", "count": 2, "distances_Å": {"V–I": 2.551}, "bond_order": 0.87, "relaxed_force_constant_N_per_m": 153, "ligand's_intrinsic_charge_e": -0.47}], "angles_degrees": {"I–V–I": [180]}, "centre's_charge_e": {"intrinsic": 0.95, "Bader": 1.19}, "centre's_intrinsic_spin_population": 3.17, "dipole_moment_D": 0.0, "highest_filled_level_eV": -7.57, "orbital_gap_eV": 4.16, "zero_point_energy_kJ_per_mol": 3.3, "entropy_at_298_K_J_per_mol_K": 327, "strongest_harmonic_infrared_bands_[cm⁻¹,km/mol]": [[341, 134]], "atoms_Å": "V 0.000 0.000 0.000; I -2.145 0.531 1.276; I 2.145 -0.530 -1.276"}}, {"species": "I", "name": "iodine atom", "formula": "I", "smiles": "[I]", "spin": "doublet", "⟨S²⟩_in_ωB97M-V": 0.753}], "notes_on_the_results": {"doubts": ["ωB97M-V's reaction energy is 37 kJ/mol below CCSD(T)'s 238 (both electronic), so the main value is unsure.", "The DFT code warned of VI3 in CCSD(T) (large singles, reference not lowest), so that method's value is less sure.", "The DFT code warned of VI2 in CCSD(T) (reference not lowest), so that method's value is less sure."]}, "run_times": ["search over shapes, conformers and spins, with the learned potential OrbMol-v2, 2 runs (3 to 4 atoms): 16 to 17 s each on 4 vCPUs (AMD EPYC).", "PBE0-D3(BJ) relaxations and vibrations, in the DFT code, 3 runs (1 to 4 atoms): 6 to 14,823 s each on 4 vCPUs (AMD EPYC).", "single points in four functionals, with PBE0's charges and bond orders, in the DFT code, 5 runs (1 to 4 atoms): 7 to 911 s each on 4 vCPUs (AMD EPYC).", "PBE0 single points without and with spin–orbit coupling, in the DFT code, 3 runs (1 to 4 atoms): 4 to 197 s each on 4 vCPUs (AMD EPYC).", "CCSD(T) in a triple-zeta basis, and MP2 in a quadruple-zeta one, in the DFT code, 2 runs (4 atoms): 1,816 to 1,928 s each on 16 vCPUs (AMD EPYC, Intel Xeon).", "CCSD(T) in a triple-zeta basis, and MP2 in a quadruple-zeta one, in the DFT code, 2 runs (3 atoms): 182 to 376 s each on 8 vCPUs (AMD EPYC, Intel Xeon).", "CCSD(T) in a triple-zeta basis, and MP2 in a quadruple-zeta one, in the DFT code (1 atoms): 5 s on 4 vCPUs (AMD EPYC).", "PBE0-D3(BJ) single points of the two unrelaxed fragments, in the DFT code (3 atoms): 64 s on 4 vCPUs (AMD EPYC)."]}